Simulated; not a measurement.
{"formula": "LuTiSi", "space_group": "P4/nmm", "property": "surface energy and work function", "of": {"face": "(0 0 1)", "termination": "Lu, with Si at 0.75 Å beneath it as cut"}, "method": {"name": "r²SCAN on a slab", "program": "dft", "known_error": "In our r²SCAN tests on four faces of Fe and Ni, work functions were 0.25 to 1.0 eV too low, and Fe's mean surface energy matched measurement; other magnets' are untested."}, "notes": ["The slab was started in the crystal's magnetic order, and no other was tried at the face.", "The surface stress is rough: in our test on one face of a metal, it went from 0.8 to 1.9 N/m with the mesh and the thickness.", "The moments are sizes, for each element's outermost atoms, however deep those lie. Each is within a sphere whose radius is about 0.4 of its atom's shortest bond, so a change in that bond at the face changes the value by that alone.", "The cut breaks 25.5 Lu–Lu (3.60 Å) and 12.8 Lu–Si (3.01 Å) bonds per nm², for the two new faces together.", "The slab is bare and stoichiometric. A learned potential (PET-OMat) chose its cut and starting positions, from which r²SCAN relaxed it. A reconstruction may have been missed, and no other thickness was tried.", "The remaining notes are on the crystal's structure and ground state.", "r²SCAN can give a metal moments that are too large, or that the real one lacks, and can choose the wrong order."], "structure": {"origin_choice": 2, "cell": {"a": 3.96, "c": 7.437}, "sites": [["Lu", "2c", 0.25, 0.25, 0.3481], ["Ti", "2a", 0.75, 0.25, 0], ["Si", "2c", 0.25, 0.25, 0.753]], "relaxed_in": "r²SCAN", "starting_structure": "a calculated one from the Materials Project", "slab": {"atoms": 12, "thickness_A": 14.9, "surface_cell": {"a": 3.96, "b": 3.96, "gamma": 90.0}}}, "values": {"surface_energy_J_per_m2": 1.01, "work_function_eV": 2.88, "tensile_surface_stress_averaged_over_directions_N_per_m": 1.3, "outer_atoms_move_out_from_slab_middle_A": {"Lu": -0.1}, "moment_within_spheres_of_topmost_atoms_μB": {"Ti": 0.58}, "their_moment_within_spheres_in_the_crystal_μB": {"Ti": 0.65}}, "ground_state": {"method": "r²SCAN", "program": "dft", "energy_above_hull_meV_per_atom": 0, "magnetic_order": "ferromagnetic"}, "run_times": {"this_property": ["The learned potential PET-OMat, first guess at the structure, which DFT may not use (6 atoms): 10 s on 4 vCPUs (AMD EPYC).", "The learned potential PET-OMat, screening and relaxations of candidate slabs, 3 runs (at most 96 atoms): from 29 s (1 face) to 94 s (12 faces) on 16 vCPUs (AMD EPYC), summing to 2.6 min.", "r²SCAN relaxation in a fixed cell, 5 runs (spin-polarised, cell with vacuum): from 10 s (12 atoms, 100 k-points, 4 steps) to 2.8 min (18 atoms, 50 k-points, 5 steps) on 16 vCPUs, summing to 4.6 min.", "r²SCAN single point, 7 runs (spin-polarised): from 19 s (12 atoms, 196 k-points, cell with vacuum) to 3.2 min (18 atoms, 98 k-points, cell with vacuum) on 16 vCPUs, summing to 7.2 min.", "Together these used 3.9 vCPU-hours.", "These runs were for 4 cuts of its faces together."]}}